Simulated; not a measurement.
{"formula": "C5H11KO8S", "space_group": "P2_1", "property": "band gap", "method": {"name": "HSE06, without phonons or spin–orbit coupling, but for the values that name the coupling", "program": "dft"}, "notes": ["Coordinates of k are in the reciprocal axes of the conventional cell."], "values": {"band_gap_eV": 7.15, "gap_type": "direct", "valence_top_at": "Γ", "conduction_bottom_at": "Γ", "least_direct_gap_eV": 7.15, "band_gap_with_spin_orbit_eV": 7.15}, "structure": {"cell": {"a": 5.302, "b": 8.932, "c": 9.626, "beta": 103.32}, "sites": [["K", "2a", -0.0019, 0.0003, 0.4351], ["H", "2a", 0.0635, 0.2718, 0.076], ["H", "2a", 0.0378, 0.5468, 0.9057], ["H", "2a", 0.107, 0.2365, 0.7534], ["H", "2a", 0.1267, 0.9679, 0.8098], ["H", "2a", 0.1631, 0.2723, 0.3131], ["H", "2a", 0.2111, 0.6175, 0.1597], ["H", "2a", 0.4133, 0.0225, 0.1283], ["H", "2a", 0.4477, 0.9327, 0.6758], ["H", "2a", 0.4255, 0.4021, 0.1401], ["H", "2a", 0.4558, 0.6852, 0.6397], ["H", "2a", 0.5116, 0.7899, 0.063], ["C", "2a", 0.1387, 0.7588, 0.9168], ["C", "2a", 0.173, 0.8515, 0.7889], ["C", "2a", 0.2194, 0.7385, 0.1799], ["C", "2a", 0.308, 0.817, 0.0581], ["C", "2a", 0.4451, 0.8562, 0.7641], ["O", "2a", 0.0007, 0.7991, 0.6618], ["O", "2a", 0.0193, 0.2992, 0.8117], ["O", "2a", 0.1903, 0.6052, 0.8985], ["O", "2a", 0.2698, 0.9742, 0.0622], ["O", "2a", 0.305, 0.6893, 0.451], ["O", "2a", 0.3166, 0.1796, 0.6529], ["O", "2a", 0.4522, 0.2145, 0.264], ["O", "2a", 0.4829, 0.9198, 0.378], ["S", "2a", 0.4429, 0.7594, 0.3524]], "relaxed_in": "r²SCAN+rVV10", "starting_structure": "a measured one from the Crystallography Open Database"}, "ground_state": {"method": "r²SCAN+rVV10", "program": "dft", "energy_above_hull_meV_per_atom": 177, "band_gap_eV": 5.9, "magnetic_order": "none"}, "notes_on_the_results": {"notes": ["The valence bands are as high at a point near k = (0.04, 0.04, −0.17), to within 0.01 eV.", "Spin–orbit coupling doesn't change the gap in r²SCAN on this structure, and so is taken not to change HSE06's."], "on_the_method": {"known_error": "In our tests on 19 crystals other than halides to which it gave over 6 eV, HSE06 missed the measured gap, mostly an edge of absorption, by 0.65 eV on average, and was usually too narrow."}}, "run_times": {"this_property": ["HSE06 single point with band energies (52 atoms, 16 k-points, bands at 5 k-points): 71 s on 16 vCPUs (AMD EPYC).", "r²SCAN single point, 2 runs (52 atoms): 10 s (24 k-points) and 24 s (90 k-points) on 16 vCPUs (AMD EPYC).", "r²SCAN single point with band energies, 3 runs (52 atoms, 24 k-points): from 12 s (bands at 6 k-points) to 47 s (bands at 66 k-points) on 16 vCPUs (AMD EPYC), summing to 74 s.", "r²SCAN+SOC single point with band energies (52 atoms, 24 k-points, with a search for the band edges over many further k-points): 2.8 min on 16 vCPUs (AMD EPYC).", "Together these used 92 vCPU-minutes.", "Of these, the runs added for a study of the band edges with spin–orbit coupling (methods run: r²SCAN, r²SCAN+SOC) used 73 vCPU-minutes.", "A calculation may also rest on runs that weren't added for it."]}}